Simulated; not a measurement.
{"formula": "Ag3Pd3GaO8", "space_group": "C2/m", "property": "relaxed structure and formation energy", "method": {"name": "r²SCAN", "program": "dft", "known_error": "On oxides and halides in our tests, it missed measured formation enthalpies by 0.07 eV per atom and volumes by 1% on average. Its competing phases and elements may have used one too. Put on one zero, their energies agreed within 0.13 meV per atom in nine of ten, but about one magnetic run in fifty ended in another state."}, "notes": ["A learned potential took the relaxation's first steps, and DFT finished it. No distortion of lower symmetry was looked for, except any that an order of spins or orbitals brings, so the crystal may be unstable against one.", "The hull is built from a list of measured and predicted phases of these elements, in the same method. Most of those were relaxed by a learned potential and then loosely by DFT, which in a few left the potential's cell as it was.", "In our tests the cohesive energies of 22 transition metals missed by 0.4 eV per atom on average, and a compound carries its elements' errors in proportion.", "A label such as Ag1 counts that element's sites, in the structure's order.", "Our list of phases has no other structure of this formula, so none was compared.", "Without a U, r²SCAN can turn an insulating oxide or halide with moments into a metal.", "r²SCAN can give a metal moments that are too large, or that the real one lacks, and can choose the wrong order."], "caution": "Some of these results are doubtful; see the notes after them.", "values": {"formation_energy_eV_per_atom": -0.635, "energy_above_hull_meV_per_atom": 82, "cohesive_energy_eV_per_atom": 3.73, "band_gap_eV": 0.0, "states_at_fermi_level_per_eV_per_atom": 0.04, "unenhanced_sommerfeld_coefficient_mJ_per_K2_per_mol_of_atoms": 0.09, "density_g_per_cm3": 6.76, "volume_Å3_per_atom": 13.76, "magnetic_order": "antiferromagnetic", "kind_of_order_is_decided_in_this_method": true, "net_moment_μB_per_formula_unit": 0.0, "dimensions_of_bonding": 3, "is_polar": false, "nearest_neighbours_Å": {"Ga–O": 1.97, "Pd–O": 1.99, "Ag–O": 2.07}, "neighbours": {"Ag1 and Ag2": "2 O at 2.07 to 2.08 Å (180° apart) and 4 Ag at 3.06 to 3.10 Å", "Pd1": "6 O (2 at 1.99 and 4 at 2.01 Å) [PdO₆ octahedron, angles 82 to 98°]", "Pd2": "6 O (2 at 2.01, 2 at 2.12 and 2 at 2.17 Å) [PdO₆ octahedron, angles 79 to 101°]", "Ga": "6 O (2 at 1.97 and 4 at 2.03 Å) [GaO₆ octahedron, angles 81 to 99°]", "O1": "3 Pd (1 at 1.99 and 2 at 2.12 Å) and 1 Ag at 2.07 Å", "O2": "1 Ga at 1.97 Å and 2 Pd at 2.01 Å", "O3": "2 Pd at 2.01 and 2.17 Å, 1 Ga at 2.03 Å and 1 Ag at 2.08 Å"}, "shortest_distances_of_other_pairs_Å": {"Pd–Pd": 3.06, "Pd–Ga": 3.06, "Ag–Pd": 3.6, "Ag–Ga": 3.6}, "lowest_mixture_of_other_formulas": [{"formula": "AgPdO2", "space_group": "P2/m", "share_of_atoms": 0.4, "formation_energy_eV_per_atom": -0.437, "structure_is_from": "the Materials Project"}, {"formula": "AgPd3O6", "space_group": "Cmmm", "share_of_atoms": 0.333, "formation_energy_eV_per_atom": -0.489, "structure_is_from": "OQMD"}, {"formula": "AgGaO2", "space_group": "P6_3/mmc", "share_of_atoms": 0.267, "formation_energy_eV_per_atom": -1.423, "structure_is_from": "the Materials Project"}], "energy_above_that_mixture_meV_per_atom": 82}, "structure": {"cell": {"a": 10.784, "b": 6.118, "c": 7.216, "beta": 119.88}, "sites": [["Ag", "2a", 0, 0, 0], ["Ag", "4e", 0.25, 0.25, 0], ["Pd", "2c", 0, 0, 0.5], ["Pd", "4f", 0.25, 0.25, 0.5], ["Ga", "2d", 0, 0.5, 0.5], ["O", "4i", 0.0992, 0, 0.3298], ["O", "4i", 0.3857, 0, 0.6435], ["O", "8j", 0.1296, 0.2486, 0.6682]], "relaxed_in": "r²SCAN", "before_relaxation": {"source": "a calculated one from the Alexandria database", "space_group": "C2/m", "cell": {"a": 10.736, "b": 6.283, "c": 7.476, "beta": 121.86}, "sites": [["Ag", "2a", 0, 0, 0], ["Ag", "4e", 0.25, 0.25, 0], ["Pd", "2c", 0, 0, 0.5], ["Pd", "4f", 0.25, 0.25, 0.5], ["Ga", "2d", 0, 0.5, 0.5], ["O", "4i", 0.1037, 0, 0.3298], ["O", "4i", 0.3917, 0, 0.6488], ["O", "8j", 0.1416, 0.2523, 0.6656]]}}, "notes_on_the_results": {"notes": ["The states at the Fermi level are averaged over about 0.1 eV. Its bands overlap so little that this average may be what gives it most of them, so they and the Sommerfeld coefficient are only rough.", "Through its 6 O, each Pd shares edges with 4 Pd and 2 Ga. Through its 6 O, Ga shares edges with 6 Pd. That count leaves out Ag.", "The formation energy is relative to fcc Ag, fcc Pd (ferromagnetic in r²SCAN, unlike the real metal; the moments lower that metal by about 10 meV per Pd atom), α-Ga and O₂ molecules.", "In its magnetic order, a distortion strains the crystal by up to 1.0% and shifts atoms by up to 0.09 Å, which is averaged out in the structure that is given. Before that averaging, half of Pd2 has 6 O at 2.01 to 2.25 Å and half has 6 O (2 at 2.01, 2 at 2.10 and 2 at 2.21 Å).", "Any gap is under 0.05 eV, as the valence and conduction bands touch or nearly do. They are at most 0.01 eV apart."]}, "run_times": {"relaxation_and_ground_state": ["The learned potential PET-MAD, first guess at the structure, which DFT may not use (15 atoms): 13 s on 4 vCPUs (AMD EPYC).", "r²SCAN single point, 2 runs (15 atoms): 13 s (100 k-points, light settings) and 17 s (48 k-points, spin-polarised) on 4 vCPUs (AMD EPYC).", "r²SCAN single point, 21 runs (spin-polarised): from 8 s (15 atoms, 96 k-points, light settings) to 3.4 min (60 atoms, 112 k-points) on 16 vCPUs (AMD EPYC), summing to 12 min.", "r²SCAN relaxation, 2 runs (spin-polarised): 53 s (15 atoms, 180 k-points, 13 steps) and 11 min (30 atoms, 224 k-points, 11 steps) on 16 vCPUs (AMD EPYC).", "r²SCAN single point with band energies, 3 runs (30 atoms, 224 k-points, spin-polarised): from 2.8 min (bands at 44 k-points) to 6.7 min (bands at 320 k-points) on 16 vCPUs (AMD EPYC), summing to 13 min.", "Together these used 10 vCPU-hours."]}}